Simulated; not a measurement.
{"property": "binding of a point defect to a dislocation", "host": "GaAs", "host_structure": "zinc-blende", "dislocation": "Frank partial of vacancy type", "burgers_vector": "1/3⟨111⟩, 3.27 Å long", "line": "⟨110⟩", "fault_plane": "{111}", "core": "Ga core", "form": "a bonding that the learned potential proposed, split or spread over 8 Å", "defect": "Ga vacancy", "series": ["Substitutes for Ga, and its vacancy, at the Frank partial of vacancy type (Ga core) in GaAs, by defect", "Ga vacancy at the dislocations of GaAs, by dislocation"], "definition": "The defect's energy in the perfect crystal less that at its best place found at the core, each over the same cell without it, so that a positive value means attraction. The defect is defined by the atoms added and removed, and may take any shape. The main value has the Fermi level at the middle of each method's own gap, and on each side the charge that HSE06 makes stable there, among those found. The cores' own bands keep their filling.", "cell": "A periodic cell of 616 atoms, 16.0 Å long along the line, has two straight dislocations of opposite sign, joined by a ribbon of intrinsic stacking fault. Each lies 18 Å from the nearest other, and the cell was strained to cancel its mean stress, except along the line. The two cores are chemically unlike, and can carry opposite charges, which shifts each one's electrostatic potential. One dislocation takes the defect.", "method": "Plane-wave PAW DFT in our DFT code, at 0 K, with no vibrations or spin–orbit coupling. Every run has a cutoff of 330 eV (the middle of its fade, and below the program's default for many elements), with our DFT code's larger frozen core for As, and Gaussian smearing of 0.01 eV. r²SCAN relaxed the structures, at its own lattice. The values in HSE06 and a dielectric-dependent r²SCAN hybrid (8.6% exact exchange, which is 1/ε∞ in r²SCAN) are single points on those. Each supercell's energy follows our DFT code's search for lower electronic states, magnetic ones included. The reference is a perfect supercell of 576 atoms with the same length along the line. Forces are under 0.02 eV/Å, at the k-point (¼, ¼, ¼). Charged cells have Kumagai and Oba's correction, with r²SCAN's static permittivity (a mean of 13.7), and the two cells are aligned by the potential at the atoms farthest from the cores. A charge counts only where our own test finds its carriers bound to the defect, and not spread through the cell or along a core. A carrier that only a hybrid's own relaxation would trap is missed.", "search": "At the core the learned potential PET-MAD made 62 relaxations, from unlike sites and from random leaps. At each charge of the main search another learned potential relaxed 42 starts. In 60 more in all, a neighbour had filled the vacancy. DFT relaxed 22 structures: the lowest of those and some sites picked for their strain or bonding, and at other charges its own lowest and some with a bond opened. The perfect crystal was searched likewise, with 20 in DFT.", "known_errors": "This kind of calculation missed its small check against measurements. In Si, r²SCAN binds neutral O 44% and neutral B 90% more strongly than measured, and neutral Au 53% more weakly, though measurements average over sites. A weaker check of sites, mostly against images of nitride alloys, passed with 9 of 10: in eight cases in GaN, AlN and diamond (four from one experiment) r²SCAN puts the solute on the observed side of the core, as its size alone would, and in GaN it picks the dislocation that gathers more Al, but not the one that gathers more Mg. Binding energies in other hosts, and the charge levels, are unchecked. In 15 repeats, a cell with 1.8 times the atoms changed r²SCAN's binding by 0.025 eV (3%) on average, and by up to 0.08 eV (20%) for a charged dopant in GaAs. In 5, a longer line changed it by 0.016 eV (1%) on average. In 29 random cases, two searches from different seeds, one twice as wide and neither with exchanges of atoms, gave main values within 0.05 eV in 25. For a vacancy and an interstitial in SiC they differed by 0.6 and 0.7 eV (19 and 66%). In 6 cases the energy at some charge differed by over 0.1 eV, so the other charges and the levels are less sure. On 67 bindings in 14 semiconductors, r²SCAN in VASP differed by 0.024 eV (2%) on average, and at most by 0.18 eV (43%), for Cu in InP. That leaves out five in which VASP ended in another spin state, and those in which it gave no value. In 58 tests of r²SCAN, PBEsol and RPBE on small cells, these settings gave forces within 0.5% of those at 600 eV with the default cores.", "doubts": ["A charged defect's binding here includes the electrostatic potential of a charged line, which depends on the distance to the other core, and in a real crystal on its screening."], "charge": {"at_the_core": -1, "in_the_perfect_crystal": -2}, "binding_energy_eV": {"r²SCAN": 2.69, "HSE06": 2.9, "dielectric-dependent r²SCAN hybrid": 2.85}, "agreement": "All find attraction. They span 0.21 eV, or 7% of their mean size.", "by_charge": {"+3": {"r²SCAN at the core": "leaves holes in a band", "r²SCAN in the perfect crystal": "1 As at 2.26 Å from the defect's middle, 0.0 μB"}, "+2": {"r²SCAN at the core": "not calculated", "r²SCAN in the perfect crystal": "1 As + 3 Ga at 2.26–2.69 Å from the defect's middle, 1.0 μB, and metastable, as freeing carriers to a band gains 0.21 eV"}, "+1": {"r²SCAN at the core": "1 As + 1 Ga at 1.99–2.69 Å from the defect's middle, 0.0 μB", "r²SCAN in the perfect crystal": "2 Ga + 1 As at 2.00–2.32 Å from the defect's middle, 0.0 μB", "binding_eV": {"r²SCAN": 2.85, "HSE06": 2.87}}, "0": {"r²SCAN at the core": "leaves holes in a band", "r²SCAN in the perfect crystal": "4 As at 2.26–2.29 Å from the defect's middle, 3.0 μB"}, "−1": {"r²SCAN at the core": "1 As + 1 Ga at 1.99–2.60 Å from the defect's middle, 0.0 μB", "r²SCAN in the perfect crystal": "4 As at 2.21–2.26 Å from the defect's middle, 0.0 μB", "binding_eV": {"r²SCAN": 2.87, "HSE06": 3.18}}, "−2": {"r²SCAN at the core": "4 As at 2.06–2.60 Å from the defect's middle, 1.0 μB, and metastable, as freeing carriers to a band gains 0.80 eV", "r²SCAN in the perfect crystal": "4 As at 2.17–2.35 Å from the defect's middle, 1.0 μB"}, "−3": {"r²SCAN at the core": "4 As at 1.96–2.61 Å from the defect's middle, 0.0 μB, and metastable, as freeing carriers to a band gains 0.59 eV", "r²SCAN in the perfect crystal": "4 As at 2.18 Å from the defect's middle, 0.0 μB"}}, "charge_levels": {"about": "Transitions between the charges that count, in eV above the perfect crystal's valence edge, so with no shallow, hydrogen-like ones. HSE06 has only the charges that r²SCAN makes stable in or near its gap, at the core or in the crystal. The core's are given only within the window in which the clean core stays neutral, as judged by the clean array's bands and by opening a bond to trap two carriers.", "r²SCAN": {"crystal's_gap": 0.96, "in_the_perfect_crystal": {"+1/−1": 0.19, "−1/−2": 0.3, "−2/−3": 0.53}, "window": [0.09, 0.85], "at_the_core": {"+1/−1": 0.18}, "binding_eV_with_the_Fermi_level_at_the_window's_ends": [2.85, 2.0]}, "HSE06": {"crystal's_gap": 1.36, "in_the_perfect_crystal": {"+3/+1": 0.19, "+1/−2": 0.51, "−2/−3": 0.71}, "window": [0.1, 1.22], "at_the_core": {"+1/−1": 0.42}, "binding_eV_with_the_Fermi_level_at_the_window's_ends": [2.69, 1.85]}}, "by_place": {"about": "r²SCAN's binding at each unlike place that it relaxed, with the charge −3 there and in the perfect crystal. It leaves out 5 where the defect didn't hold that charge or the other dislocation changed, which may be lower.", "columns": ["x from the core's middle (Å)", "y", "the clean site's volume (% over the crystal's)", "nearest atoms", "binding (eV)"], "rows": [[-2.4, 0.2, -3.2, "4 As at 1.96–2.61 Å from the defect's middle", 1.2], [-6.7, 13.2, -0.2, "4 As at 2.15–2.18 Å from the defect's middle", 0.13, "between the dislocations"]]}, "structures_in_r²SCAN": {"about": "Of the main states. Atoms are given in Å from the middle of the defect, with z along the line, and at the core y normal to {111}. The crystal's nearest neighbours are 2.45 Å apart.", "clean_core": {"period_ang": 8.02, "in_8.02_ang_of_line": {"rings_of_3_4_5_or_7_atoms": {"4": 2, "5": 7, "7": 6}, "atoms_without_their_four_usual_neighbours": {"As bonded to 5 Ga": 2, "Ga bonded to 3 As and 1 Ga": 6}}, "shortest_and_longest_bonds_ang": {"Ga–As": [2.38, 2.72], "Ga–Ga": [2.4, 2.47]}, "least_and_greatest_bond_angle_deg": [75, 157]}, "at_the_core": {"ang_from_the_core's_middle": 0.8, "side": "away from the extra half-plane (stretched)", "clean_site's_Voronoi_volume_percent_over_the_crystal's": 9.4, "clean_site's_neighbours": {"As": 3, "Ga": 1}, "electron's_potential_energy_at_the_clean_site_over_the_far_atoms'_eV": 0.0, "nearest_atoms": "1 As + 1 Ga at 1.99–2.60 Å from the defect's middle", "ang_off_its_site": 0.0, "host_atoms_that_moved_over_0.3_bonds": 0, "moment_added_to_the_cell_muB": 0.0, "charge_correction_eV": 0.05, "atoms": ["As 1.01 1.71 0.05", "Ga 1.09 -2.36 0.03", "As -1.90 -0.25 -2.09", "As -1.87 -0.25 2.12", "Ga -3.03 0.47 0.02", "Ga -0.77 3.31 0.72", "As -1.10 -3.36 0.02", "Ga -0.02 0.04 -3.80", "Ga -0.01 0.03 3.87", "Ga 2.24 2.66 -1.82", "Ga 2.35 2.53 1.91", "As 2.35 -2.49 -2.01", "Ga -2.17 -2.65 -2.07", "As 2.35 -2.50 2.06", "Ga -2.17 -2.64 2.10", "As -3.09 2.85 0.03"]}, "in_the_perfect_crystal": {"nearest_atoms": "4 As at 2.17–2.35 Å from the defect's middle", "ang_off_its_site": 0.0, "host_atoms_that_moved_over_0.3_bonds": 0, "moment_added_to_the_cell_muB": 1.0, "charge_correction_eV": 0.22, "atoms": ["As -2.04 -0.75 0.03", "As 0.03 2.18 0.04", "As 1.05 -0.74 -1.77", "As 1.10 -0.78 1.93", "Ga -1.08 3.20 -1.88", "Ga -3.39 -0.05 -1.88", "Ga 0.07 -0.05 -3.90", "Ga -3.43 -0.05 1.89", "Ga -1.10 3.24 1.90", "Ga 3.35 -0.05 -2.03", "Ga 1.16 -3.15 -2.03", "Ga -2.34 -3.15 -0.01", "Ga 2.19 3.25 -0.01", "Ga 1.13 -3.22 1.96", "Ga 3.42 0.01 1.96", "Ga -0.01 0.00 3.96"]}}, "run_times": ["r²SCAN relaxation of the host alone in the dipole's cell, with a search for lower electronic states, in our DFT code (616 atoms): 56 s on one H200.", "a search of a defect's sites and shapes, with the learned potential PET-MAD, 2 runs (576 to 616 atoms): 206 to 236 s each on 16 vCPUs (AMD EPYC, Intel Xeon).", "r²SCAN relaxation of the defect in the dipole's cell, with a search for lower electronic states, in our DFT code, 22 runs (615 atoms): 57 to 233 s each on one H100.", "relaxations with a learned potential, and not DFT, 20 runs (575 to 615 atoms): 4 to 15 s each on one shared H100.", "HSE06 single point of the defect in the dipole's cell, with a search for lower electronic states, in our DFT code, 3 runs (615 atoms): 119 to 126 s each on one H100.", "HSE06 single point of the host alone in the dipole's cell, with a search for lower electronic states, in our DFT code (616 atoms): 108 s on one H200.", "r²SCAN relaxation of carriers that the clean core traps, in the dipole's cell, with a search for lower electronic states, in our DFT code, 2 runs (616 atoms): 59 to 102 s each on one H200.", "HSE06 single point of carriers that the clean core traps, in the dipole's cell, with a search for lower electronic states, in our DFT code (616 atoms): 102 s on one H200.", "dielectric-dependent r²SCAN hybrid single point of the defect in the dipole's cell, with a search for lower electronic states, in our DFT code (615 atoms): 154 s on one H100.", "dielectric-dependent r²SCAN hybrid single point of the host alone in the dipole's cell, with a search for lower electronic states, in our DFT code (616 atoms): 134 s on one H200.", "r²SCAN relaxation of the host alone in the perfect supercell, with a search for lower electronic states, in our DFT code (576 atoms): 41 s on one H100.", "r²SCAN relaxation of the defect in the perfect supercell, with a search for lower electronic states, in our DFT code, 20 runs (575 atoms): 47 to 569 s each on one H100.", "HSE06 single point of the defect in the perfect supercell, with a search for lower electronic states, in our DFT code, 5 runs (575 atoms): 97 to 139 s each on one H100.", "HSE06 single point of the host alone in the perfect supercell, with a search for lower electronic states, in our DFT code (576 atoms): 87 s on one H200.", "dielectric-dependent r²SCAN hybrid single point of the defect in the perfect supercell, with a search for lower electronic states, in our DFT code (575 atoms): 150 s on one H100.", "dielectric-dependent r²SCAN hybrid single point of the host alone in the perfect supercell, with a search for lower electronic states, in our DFT code (576 atoms): 114 s on one H200."]}